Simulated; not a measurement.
{"formula": "C13H9ClOS", "space_group": "P2_1", "property": "orbital make-up of the electronic states", "method": {"name": "r²SCAN+rVV10, with Löwdin's projections of the states", "program": "our DFT code", "known_error": "In our tests on 61 crystals, our DFT code and VASP agreed within 0.05 eV on a centre and 1 point on a share nine times in ten, but another choice of orbitals often changes a share by 10 to 60% of itself, and typically moves a centre by 0.1 eV, or by 0.3 for an early metal's d and 0.7 for a metal's p."}, "notes": ["Our DFT code projects the states on free atoms' orbitals, made orthogonal by Löwdin's method, and our own script averages over energy, so counts and shares are approximate.", "A shell's centre is the mean energy of the middle 80% of its filled states, over all its element's atoms, and its marks are the means around their 10% and 90% points. Its count includes its share of the bonds, so a formally empty shell has one too.", "What a shell has below the lowest energy that is counted, as in the 2s bands of N, O and F, is left out, so its count can be short.", "Energies are from the valence-band top, and states are counted down to −12 eV. A shell may have gaps between its marks, so its centre is a mean and needn't be a level. Weight in a distant band can pull a mark far out, and the centre too.", "The shares of the highest filled and the lowest empty state are means over any states that are degenerate with them. Those within 0.3 eV can differ, since a flatter band nearby can outweigh that state.", "The rest of the states lies in shells that aren't named, such as most elements' outer s, or in no orbital, as between the atoms.", "The remaining notes are on the crystal's structure and ground state.", "In a crystal of molecules, the gap in r²SCAN+rVV10 was typically 35 to 45% narrower than by G₀W₀ in our tests."], "structure": {"cell": {"a": 5.825, "b": 4.819, "c": 19.216, "beta": 94.89}, "sites": [["C", "2a", 0.0163, 0.0308, 0.423], ["C", "2a", 0.007, 0.4521, 0.8751], ["C", "2a", 0.0423, 0.2182, 0.6763], ["C", "2a", 0.1157, 0.3354, 0.6151], ["C", "2a", 0.1704, 0.8033, 0.3017], ["C", "2a", 0.136, 0.8641, 0.7692], ["C", "2a", 0.1925, 0.0254, 0.716], ["C", "2a", 0.2249, 0.1114, 0.3993], ["C", "2a", 0.2309, 0.4913, 0.8589], ["C", "2a", 0.3032, 1, 0.3389], ["C", "2a", 0.2815, 0.1338, 0.9401], ["C", "2a", 0.3096, 0.692, 0.8082], ["C", "2a", 0.3862, 0.3061, 0.8965], ["H", "2a", 0.0396, 0.3564, 0.2162], ["H", "2a", 0.0426, 0.6208, 0.53], ["H", "2a", 0.1481, 0.059, 0.1452], ["H", "2a", 0.2311, 0.7203, 0.2542], ["H", "2a", 0.2793, 0.2715, 0.5972], ["H", "2a", 0.369, 1.0141, 0.7016], ["H", "2a", 0.3571, -0.0287, 0.9733], ["H", "2a", 0.4632, 0.0709, 0.3204], ["H", "2a", 0.4329, 0.7976, 0.1114], ["O", "2a", 0.4827, 0.2095, 0.2002], ["S", "2a", -0.0101, 0.1933, 0.9349], ["Cl", "2a", 0.3898, 0.3614, 0.4455]], "relaxed_in": "r²SCAN+rVV10", "starting_structure": "a measured one from the Crystallography Open Database"}, "values": {"filled_shells": {"C 2p": {"electrons_per_atom": 2.8, "centre_eV": -4.79, "lower_mark_eV": -9.3, "upper_mark_eV": -0.9}, "H 1s": {"electrons_per_atom": 0.7, "centre_eV": -6.06, "lower_mark_eV": -9.7, "upper_mark_eV": -3.4}, "O 2p": {"electrons_per_atom": 4.6, "centre_eV": -3.05, "lower_mark_eV": -6.5, "upper_mark_eV": -0.6}, "S 3p": {"electrons_per_atom": 3.7, "centre_eV": -3.56, "lower_mark_eV": -7.3, "upper_mark_eV": -1.1}, "Cl 3p": {"electrons_per_atom": 5.1, "centre_eV": -3.3, "lower_mark_eV": -6.7, "upper_mark_eV": -1.6}}, "shares_within_0.3_eV_of_the_valence_band_top_percent": {"C 2p": 83, "Cl 3p": 10, "O 2p": 6, "S 3p": 1, "the rest": 1}, "shares_within_0.3_eV_of_the_conduction_band_bottom_percent": {"C 2p": 75, "O 2p": 15, "S 3p": 4, "Cl 3p": 1, "the rest": 4}, "shares_of_the_highest_filled_state_percent": {"C 2p": 86, "Cl 3p": 8, "O 2p": 4, "S 3p": 1, "the rest": 1}, "shares_of_the_lowest_empty_state_percent": {"C 2p": 72, "O 2p": 17, "S 3p": 5, "Cl 3p": 1, "the rest": 4}}, "ground_state": {"method": "r²SCAN+rVV10", "program": "our DFT code", "energy_above_hull_meV_per_atom": 230, "magnetic_order": "none"}, "notes_on_the_results": {"notes": ["The remaining notes are on the crystal's structure and ground state.", "Its volume ends 7% smaller than in the measured structure from which it began. The calculation leaves out thermal and zero-point expansion."]}, "run_times": {"this_property": ["Our DFT code, r²SCAN+rVV10 single point with density of states (50 atoms, 75 k-points, 360-point k-mesh for the density of states): 2.3 min on 16 vCPUs (AMD EPYC)."]}}